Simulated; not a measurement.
{"formula": "CoNi", "space_group": "P4/mmm", "property": "surface energy and work function", "of": {"face": "(0 0 1)", "terminations": ["Co, with Ni at 1.80 Å beneath it as cut", "Ni, with Co at 1.80 Å beneath it as cut"]}, "method": {"name": "r²SCAN on a slab", "program": "dft", "known_error": "In our r²SCAN tests on four faces of Fe and Ni, work functions were 0.25 to 1.0 eV too low, and Fe's mean surface energy matched measurement; other magnets' are untested."}, "notes": ["The slab was started in the crystal's magnetic order, and no other was tried at the face.", "The surface stress is rough: in our test on one face of a metal, it went from 0.8 to 1.9 N/m with the mesh and the thickness.", "The moments are sizes, for each element's outermost atoms, however deep those lie. Each is within a sphere whose radius is about 0.4 of its atom's shortest bond, so a change in that bond at the face changes the value by that alone.", "The cut breaks 67.8 Co–Ni (2.49 Å) bonds per nm², for the two new faces together.", "The slab's two sides differ, so its energy and stress are their means, and any pair of numbers is in the order of the terminations.", "The slab is bare and stoichiometric. A learned potential (PET-OMat) chose its cut and starting positions, from which r²SCAN relaxed it, with its middle held. A reconstruction may have been missed, and no other thickness was tried.", "The remaining notes are on the crystal's structure and ground state.", "r²SCAN puts the magnetic metals Cr, Fe and Co too low in energy beside many of their compounds, so one that has been made can seem unstable, most of all where that element is among its competing phases.", "r²SCAN can give a metal moments that are too large, or that the real one lacks, and can choose the wrong order."], "values": {"mean_surface_energy_J_per_m2": 2.66, "work_function_eV": [4.46, 4.57], "mean_tensile_surface_stress_averaged_over_directions_N_per_m": 0.4, "outer_atoms_move_out_from_slab_middle_A": [{"Co": -0.03}, {"Ni": -0.1}], "moment_within_spheres_of_topmost_atoms_μB": [{"Co": 2.1, "Ni": 0.78}, {"Co": 2.01, "Ni": 0.82}], "their_moment_within_spheres_in_the_crystal_μB": [{"Co": 2.0, "Ni": 0.78}, {"Co": 2.0, "Ni": 0.78}]}, "structure": {"cell": {"a": 2.43, "c": 3.602}, "sites": [["Co", "1a", 0, 0, 0], ["Ni", "1d", 0.5, 0.5, 0.5]], "relaxed_in": "r²SCAN", "starting_structure": "a calculated one from the Alexandria database", "slab": {"atoms": 8, "thickness_A": 14.4, "surface_cell": {"a": 2.43, "b": 2.43, "gamma": 90.0}}}, "ground_state": {"method": "r²SCAN", "program": "dft", "energy_above_hull_meV_per_atom": 12, "magnetic_order": "ferromagnetic"}, "notes_on_the_results": {"notes": ["The remaining notes are on the crystal's structure and ground state.", "The crystal lies 12 meV per atom above another structure of this formula, one from our own calculations in space group Pmma."]}, "run_times": {"this_property": ["The learned potential PET-OMat, first guess at the structure, which DFT may not use (2 atoms): 7 s on 4 vCPUs (AMD EPYC).", "The learned potential PET-OMat, screening and relaxations of candidate slabs, 3 runs (at most 96 atoms): from 20 s (1 face) to 54 s (12 faces) on 16 vCPUs (AMD EPYC), summing to 1.8 min.", "r²SCAN relaxation in a fixed cell, 4 runs (spin-polarised, cell with vacuum): from 22 s (8 atoms, 225 k-points, 4 steps) to 46 s (24 atoms, 75 k-points, 5 steps) on 16 vCPUs (AMD EPYC), summing to 2.3 min.", "r²SCAN single point, 3 runs (spin-polarised, cell with vacuum): from 39 s (14 atoms, 299 k-points) to 70 s (24 atoms, 184 k-points) on 16 vCPUs (AMD EPYC), summing to 2.6 min.", "r²SCAN single point, 5 runs (spin-polarised): from 23 s (2 atoms, 9,522 k-points) to 70 s (8 atoms, 529 k-points, cell with vacuum) on 4 vCPUs (AMD EPYC), summing to 3.7 min.", "Together these used 2.0 vCPU-hours.", "These runs were for 4 cuts of its faces together."]}}